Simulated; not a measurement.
{"formula": "DyNiSb", "space_group": "F-43m", "property": "a lanthanide's 4f levels, the gap with them, and whether a valence holds", "method": {"name": "r²SCAN+U on the 4f shell, starting from the crystal as relaxed in r²SCAN", "program": "our DFT code", "settings": {"U": 5, "valence": 3}, "run_in": "r²SCAN+U, with Dy³⁺ and U = 5 eV", "in_general": "The crystal is recalculated, unmoved, with U on the 4f electrons, their spins usually parallel, without spin–orbit coupling or multiplets. Gaps are mostly too narrow: at U = 5 eV, EuO gets 0.3 eV in its measured cell, against 0.9 measured (Steeneken, arXiv:1203.6771), and less if relaxed without U. Trivalent ions' 4f levels lie 1.5 to 2.5 eV too low against anions' states, which widens Ce³⁺'s gaps. Our DFT code or VASP gives the states and their weights on the 4f shell, and our own scripts steer the shell to its valence and read the levels from those weights.", "caveats": ["Against an anion's states this method often puts a trivalent ion's 4f levels 1.5 to 2.5 eV too low, as measured gaps show.", "The U of 5 eV was chosen here among published values, partly by the measured gaps of the lanthanides' sesquioxides, which may have included this crystal.", "Our PAW files hold the 4f electrons of Dy in the core, as those of a trivalent ion, so its 4f moments and levels are left out unless a method treats that shell by name."]}, "notes": ["Which orbitals are filled was chosen by a search in PBEsol+U, which doesn't prove that no filling is lower."], "structure": {"cell": {"a": 6.309}, "sites": [["Dy", "4a", 0, 0, 0], ["Ni", "4c", 0.25, 0.25, 0.25], ["Sb", "4b", 0.5, 0.5, 0.5]], "relaxed_in": "r²SCAN", "starting_structure": "a measured one from the Crystallography Open Database"}, "values": {"band_gap_with_the_4f_electrons_by_r²SCAN+U_in_eV": 0.2, "position_of_the_highest_filled_4f_level_by_r²SCAN+U_in_eV": -4.8, "position_of_the_lowest_empty_4f_level_by_r²SCAN+U_in_eV": 1.7, "whether_the_4f_shell_keeps_its_valence_in_r²SCAN+U": true}, "notes_on_the_results": {"notes": ["4f levels: our DFT code calculated the crystal again in r²SCAN+U, with U − J = 5 eV on Dy's 4f electrons, which are in the valence, without spin–orbit coupling and without moving an atom. It started Dy as Dy³⁺, 4f⁹, with all 4f spins parallel.", "The shell keeps that count. Its empty orbitals take 0.03 electrons more, by mixing with the neighbours' states.", "The highest filled 4f level is centred 4.8 eV below the top of the filled states that are less than half 4f, and the lowest empty one 1.7 eV above that top. Against an anion's states this method often puts a trivalent ion's 4f levels 1.5 to 2.5 eV too low, as measured gaps show.", "Band gap with the 4f electrons: 0.20 eV, from states that are 1% 4f to states that are 0% 4f.", "The spin moment on Dy is 5.06 μB, and the net spin moment 5.00 μB per formula unit. By Hund's rules the free ion has an orbital moment too, which is left out here, and which adds to the spin, for J = 15/2 and gJ = 10.00 μB."]}, "run_times": {"this_calculation": ["Our DFT code, r²SCAN+U ground state and band edges, after a search of 4f occupations in PBEsol+U (3 atoms, 5×5×5 k-mesh, spin-polarised): 24 s on 16 vCPUs (Intel Xeon)."]}}